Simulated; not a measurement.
{"formula": "Rb2CoO4", "space_group": "Pnma", "property": "electric field gradients and quadrupole couplings", "method": {"name": "r²SCAN+U (U = 2.3 eV on Co)", "program": "dft", "known_error": "In our tests on 74 crystals, none a known magnet or with a U, 83 quadrupole couplings lay typically 10% from the measured ones, but small ones can be far off, and in four salts with nearly degenerate d orbitals Fe's Mössbauer splittings were mostly 1.6 to 3 times too large."}, "notes": ["The gradients are for atoms at rest. Vzz is the tensor's principal value of largest size. A coupling is the size of eQVzz/h, for the isotope's tabulated quadrupole moment Q (Stone, IAEA, INDC(NDS)-0833, 2021). A site's number counts its element's sites in the structure's order.", "The gradients are those of the magnetic state, whose order, uneven filling of the orbitals or slight distortion can give a site a gradient or an asymmetry that the structure's symmetry forbids. Where it makes a site's atoms differ, the largest is given. An NQR line leaves out the hyperfine field of that order, which would split it.", "The remaining notes are on the crystal's structure and ground state.", "In our tests on oxides, the gap in r²SCAN with a U missed measured ones by 0.5 eV on average, and was about as often too wide as too narrow.", "r²SCAN+U can choose the wrong magnetic order, or give one to a crystal that really has none."], "caution": "The crystal's structure or ground state is in some doubt; see the notes after the results.", "values": {"sites": {"Rb1": {"Vzz_1e21_V_per_m2": -2.88, "asymmetry": 0.21, "isotope": "87Rb", "quadrupole_coupling_size_MHz": 9.31, "highest_NQR_line_MHz": 4.69}, "Rb2": {"Vzz_1e21_V_per_m2": -2.19, "asymmetry": 0.77, "isotope": "87Rb", "quadrupole_coupling_size_MHz": 7.08, "highest_NQR_line_MHz": 3.88}, "Co": {"Vzz_1e21_V_per_m2": 13.5, "asymmetry": 0.02, "Vzz_axis": "at 52° to its shortest bond (to O)", "isotope": "59Co", "quadrupole_coupling_size_MHz": 137, "highest_NQR_line_MHz": 29.4}, "O1": {"Vzz_1e21_V_per_m2": 13.6, "asymmetry": 0.54, "isotope": "17O", "quadrupole_coupling_size_MHz": 8.39, "highest_NQR_line_MHz": 2.4}, "O2": {"Vzz_1e21_V_per_m2": 12.7, "asymmetry": 0.56, "isotope": "17O", "quadrupole_coupling_size_MHz": 7.84, "highest_NQR_line_MHz": 2.23}, "O3": {"Vzz_1e21_V_per_m2": 13.2, "asymmetry": 0.46, "isotope": "17O", "quadrupole_coupling_size_MHz": 8.15, "highest_NQR_line_MHz": 2.35}}}, "structure": {"cell": {"a": 8.003, "b": 5.987, "c": 10.585}, "sites": [["Rb", "4c", 0.0171, 0.25, 0.1927], ["Rb", "4c", 0.3369, 0.25, 0.9078], ["Co", "4c", 0.2645, 0.25, 0.5801], ["O", "4c", 0.204, 0.25, 0.4309], ["O", "4c", 0.4693, 0.25, 0.5881], ["O", "8d", 0.1871, 0.027, 0.6499]], "relaxed_in": "r²SCAN+U (U = 2.3 eV on Co)", "starting_structure": "a guess, made by putting other elements into another crystal's structure, and relaxing or resizing it with learned potentials"}, "ground_state": {"method": "r²SCAN+U", "program": "dft", "energy_above_hull_meV_per_atom": 156, "magnetic_order": "antiferromagnetic"}, "notes_on_the_results": {"notes": ["Among the atoms of Co, Vzz lies along 2 different directions.", "By Löwdin's projections, Co's d orbitals hold 7.05 electrons, and dxy + dx²−y² − (dxz + dyz)/2 − dz² is +0.34, with z along the axis of Vzz. These counts move charge from anions to cations, so they compare only between sites with like neighbours, and to about 0.03 electron. A positive imbalance makes Vzz more positive, but uneven p orbitals, which aren't counted, often outweigh it.", "The remaining notes are on the crystal's structure and ground state.", "The electrons with a U may settle in several states, and this is the lowest that a search found in this cell."]}, "run_times": {"this_property": ["r²SCAN+U single point with electric field gradients (28 atoms, 96 k-points, spin-polarised): 2.1 min on 16 vCPUs (Intel Xeon).", "r²SCAN+U single point (28 atoms, 96 k-points, spin-polarised): 1.8 min on 16 vCPUs (Intel Xeon).", "Together these used 63 vCPU-minutes."]}}